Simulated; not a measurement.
{"formula": "HfNb3Mn4", "space_group": "P4/mmm", "property": "relaxed structure and formation energy", "method": {"name": "r²SCAN", "program": "dft", "known_error": "On alloys and other crystals with few anions or none in our tests, it missed measured formation enthalpies by 0.05 eV per atom and volumes by 1.5% on average. Its competing phases and elements may have used any of our builds. Put on one zero, their energies agreed within 0.13 meV per atom in nine of ten, but about one magnetic run in fifty ended in another state."}, "notes": ["A learned potential took the relaxation's first steps, and DFT finished it. No distortion of lower symmetry was looked for, except any that an order of spins or orbitals brings, so the crystal may be unstable against one.", "The values with spin–orbit coupling rest on a further run, with no atom moved. All the others leave it out.", "The hull is built from a list of measured and predicted phases of these elements, in the same method. Most of those were relaxed by a learned potential and then loosely by DFT, which in a few left the potential's cell as it was.", "In our tests the cohesive energies of 22 transition metals missed by 0.4 eV per atom on average, and a compound carries its elements' errors in proportion.", "The states at the Fermi level are averaged over about 0.1 eV.", "A label such as Nb1 counts that element's sites, in the structure's order.", "The formation energy is relative to hcp Hf, bcc Nb and antiferromagnetic δ-Mn (lower in r²SCAN than its usual form).", "Our list of phases has no other structure of this formula, so none was compared."], "values": {"formation_energy_eV_per_atom": 0.015, "energy_above_hull_meV_per_atom": 107, "cohesive_energy_eV_per_atom": 4.81, "band_gap_eV": 0.0, "states_at_fermi_level_per_eV_per_atom": 0.5, "unenhanced_sommerfeld_coefficient_mJ_per_K2_per_mol_of_atoms": 1.19, "density_g_per_cm3": 9.71, "volume_Å3_per_atom": 14.47, "magnetic_order": "none", "formation_energy_with_spin_orbit_eV_per_atom": 0.009, "band_gap_with_spin_orbit_eV": 0.0, "states_at_fermi_level_with_spin_orbit_per_eV_per_atom": 0.5, "dimensions_of_bonding": 3, "is_polar": false, "nearest_neighbours_Å": {"Nb–Mn": 2.64, "Hf–Mn": 2.68}, "neighbours": {"Hf": "8 Mn at 2.68 Å and 6 Nb at 3.07 Å", "Nb1": "8 Mn at 2.64 Å, 4 Nb at 3.07 Å and 2 Hf at 3.07 Å", "Nb2": "8 Mn at 2.68 Å, 4 Hf at 3.07 Å and 2 Nb at 3.07 Å", "Nb3": "8 Mn at 2.64 Å and 6 Nb at 3.07 Å", "Mn": "6 Nb (4 at 2.64 and 2 at 2.68 Å), 2 Hf at 2.68 Å and 6 Mn (1 at 3.00, 4 at 3.07 and 1 at 3.14 Å)"}, "lowest_mixture_of_other_formulas": [{"formula": "HfNb3Mn8", "space_group": "Cm", "share_of_atoms": 0.5, "formation_energy_eV_per_atom": -0.088, "structure_is_from": "Alexandria"}, {"formula": "HfMn2", "space_group": "P6_3/mmc", "share_of_atoms": 0.25, "formation_energy_eV_per_atom": -0.192, "structure_is_from": "the Materials Project"}, {"formula": "Nb", "share_of_atoms": 0.25}], "energy_above_that_mixture_meV_per_atom": 107}, "structure": {"cell": {"a": 4.34, "c": 6.148}, "sites": [["Hf", "1a", 0, 0, 0], ["Nb", "1b", 0, 0, 0.5], ["Nb", "1c", 0.5, 0.5, 0], ["Nb", "1d", 0.5, 0.5, 0.5], ["Mn", "4i", 0, 0.5, 0.2557]], "relaxed_in": "r²SCAN", "before_relaxation": {"source": "a calculated one from the Alexandria database", "space_group": "P4/mmm", "cell": {"a": 4.367, "c": 6.185}, "sites": [["Hf", "1a", 0, 0, 0], ["Nb", "1b", 0, 0, 0.5], ["Nb", "1c", 0.5, 0.5, 0], ["Nb", "1d", 0.5, 0.5, 0.5], ["Mn", "4i", 0, 0.5, 0.2551]]}}, "notes_on_the_results": {"notes": ["No lower state came from starting with parallel or opposed spins."]}, "run_times": {"relaxation_and_ground_state": ["The learned potential PET-OMat, first guess at the structure, which DFT may not use (8 atoms): 9 s on 4 vCPUs (AMD EPYC).", "r²SCAN single point, 19 runs: from 8 s (8 atoms, 256 k-points, light settings) to 70 s (16 atoms, 128 k-points, spin-polarised, light settings) on 4 vCPUs (AMD EPYC), summing to 8.5 min.", "r²SCAN relaxation (8 atoms, 360 k-points, 5 steps): 17 s on 4 vCPUs (AMD EPYC).", "r²SCAN relaxation, 2 runs (8 atoms, 256 k-points, spin-polarised): 16 s (6 steps) and 17 s (7 steps) on 16 vCPUs (AMD EPYC).", "r²SCAN single point, 2 runs (8 atoms, 256 k-points, spin-polarised, light settings): 34 s to 5.2 min each on 4 vCPUs (AMD EPYC).", "r²SCAN single point with band energies (8 atoms, 392 k-points, bands at 186 k-points): 16 s on 4 vCPUs (AMD EPYC).", "r²SCAN single point with density of states (8 atoms, 245 k-points, 1,960-point k-mesh for the density of states): 12 s on 4 vCPUs (AMD EPYC).", "r²SCAN+SOC single point with density of states (8 atoms, 245 k-points, 1,960-point k-mesh for the density of states): 20 s on 16 vCPUs (AMD EPYC).", "Together these used 75 vCPU-minutes."]}}